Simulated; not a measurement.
{"formula": "LaZnAl3", "space_group": "I4mm", "property": "orbital make-up of the electronic states", "method": {"name": "r²SCAN, with Löwdin's projections of the states", "program": "our DFT code", "known_error": "In our tests on 61 crystals, our DFT code and VASP agreed within 0.05 eV on a centre and 1 point on a share nine times in ten, but another choice of orbitals often changes a share by 10 to 60% of itself, and typically moves a centre by 0.1 eV, or by 0.3 for an early metal's d and 0.7 for a metal's p."}, "notes": ["Our DFT code projects the states on free atoms' orbitals, made orthogonal by Löwdin's method, and our own script averages over energy, so counts and shares are approximate.", "A shell's centre is the mean energy of the middle 80% of its filled states, over all its element's atoms, and its marks are the means around their 10% and 90% points. Its count includes its share of the bonds, so a formally empty shell has one too.", "In our tests against measurement (in arXiv:1505.05245 and arXiv:2007.11150), r²SCAN put the d states of Zn and Cd 1.6 to 3.2 eV too high.", "Energies are from the Fermi level, and states are counted down to −12 eV, or −17 for La 5d, Zn 3d and Al 3p. A shell may have gaps between its marks, so its centre is a mean and needn't be a level. Weight in a distant band can pull a mark far out, and the centre too.", "Densities of states are of both spins, and are converged to about 5%, except beside narrow peaks and in dips. Those at the Fermi level are averaged over about 0.1 eV, so beside a steep edge they take in its tail.", "The rest of the states lies in shells that aren't named, such as most elements' outer s, or in no orbital, as between the atoms. Most metals' empty p shells aren't projected on, so their neighbours' counts and shares take in part of that weight.", "The d shell of La is wide enough to take in part of the neighbours' states, so its weight in the filled states and at the Fermi level can be too high.", "The f shell of La is empty in the free atom, so its count is mixed in from other states, and its weight in the filled states and at the Fermi level depends much on the projection."], "structure": {"cell": {"a": 4.31, "c": 10.945}, "sites": [["La", "2a", 0, 0, 0], ["Zn", "2a", 0, 0, 0.3834], ["Al", "2a", 0, 0, 0.6101], ["Al", "4b", 0, 0.5, 0.2535]], "relaxed_in": "r²SCAN", "starting_structure": "a calculated one from the Alexandria database"}, "values": {"filled_shells": {"La 5d": {"electrons_per_atom": 2.4, "centre_eV": -2.47, "lower_mark_eV": -6.4, "upper_mark_eV": -0.7}, "La 4f": {"electrons_per_atom": 0.2, "centre_eV": -1.62, "lower_mark_eV": -4.7, "upper_mark_eV": -0.2}, "Zn 3d": {"electrons_per_atom": 9.9, "centre_eV": -8.0, "lower_mark_eV": -8.1, "upper_mark_eV": -7.8}, "Al 3p": {"electrons_per_atom": 2.3, "centre_eV": -3.33, "lower_mark_eV": -7.4, "upper_mark_eV": -1.1}}, "states_at_the_fermi_level_per_eV_per_atom": 0.27, "mean_states_per_eV_per_atom_in_ranges_from_the_fermi_level": {"−1.5 to 0 eV": 0.31, "−0.3 to 0 eV": 0.23, "0 to 0.3 eV": 0.37, "0 to 1.5 eV": 0.58}, "shares_at_the_fermi_level_percent": {"Al 3p": 38, "La 5d": 29, "La 4f": 8, "Zn 3d": 1, "the rest": 24}, "states_at_the_fermi_level_per_eV_per_atom_of_its_element": {"La 5d": 0.39, "La 4f": 0.11, "Zn 3d": 0.009, "Al 3p": 0.17}}, "ground_state": {"method": "r²SCAN", "program": "our DFT code", "energy_above_hull_meV_per_atom": 0, "magnetic_order": "none"}, "notes_on_the_results": {"notes": ["Within 1.5 eV of the Fermi level the density of states, per eV and atom and averaged over about 0.1 eV, is highest (0.97) at the upper end of that range. Within 1.5 eV of the Fermi level it is lowest (0.18) at −0.55 eV."]}, "run_times": {"this_property": ["Our DFT code, r²SCAN single point with density of states (5 atoms, 9×9×9 k-mesh, 16×16×16 k-mesh for the density of states): 30 s on 4 vCPUs (AMD EPYC)."]}}